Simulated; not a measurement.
{"formula": "BiGaIr2S6", "space_group": "P2_1/m", "property": "point defect", "of": {"defect": "Si on Ga's site"}, "method": {"name": "r²SCAN supercell at one k-point, searched from several starting structures in PBEsol, corrected for its size, and set against HSE06's band edges", "program": "VASP 6.6.1, with our DFT code for the band edges and the permittivity, and pydefect 0.10.1 for the correction"}, "notes": ["Charges from +1 to −1 were calculated, in a supercell of 60 atoms whose images lie 10.6 Å apart. There, at one mean-value k-point, away from Γ, VASP relaxed twelve defect structures with PBEsol, and then, with r²SCAN, the best at each charge that the defect held. A relaxation stops, often at its first step in the second functional, once it is predicted to gain under 4 meV more in the first or 8 meV in the second, and that gain is counted. One that runs out of steps may have up to 50 meV left. The size correction (after Kumagai and Oba) uses a static permittivity of 13 to 26 by axis.", "This method can miss carriers that trap themselves on low-spin Co in its oxides, so it may miss one on Ir here, and a shallow level may in truth be deep."], "caution": "Some of these results are doubtful; see the notes after them.", "structure": {"cell": {"a": 10.56, "b": 3.683, "c": 11.565, "beta": 116.24}, "sites": [["Bi", "2e", 0.0995, 0.25, 0.372], ["Ga", "2e", 0.6623, 0.25, 0.9211], ["Ir", "2e", 0.2516, 0.25, 0.7526], ["Ir", "2e", 0.4572, 0.25, 0.3532], ["S", "2e", 0.0499, 0.25, 0.7963], ["S", "2e", 0.2537, 0.25, 0.1446], ["S", "2e", 0.4587, 0.25, 0.7228], ["S", "2e", 0.6322, 0.25, 0.5699], ["S", "2e", 0.6399, 0.25, 0.107], ["S", "2e", 0.8554, 0.25, 0.3917]], "relaxed_in": "r²SCAN", "starting_structure": "a calculated one from the Open Quantum Materials Database"}, "values": {"host_band_gap_eV": 1.65, "stable_charges": [1, 0, -1], "transition_levels": [{"charges": "+1/0", "above_valence_band_eV": 1.6, "below_conduction_band_eV": 0.05, "kind": "shallow donor"}, {"charges": "0/-1", "above_valence_band_eV": 1.62, "below_conduction_band_eV": 0.02}], "formation_energy_with_fermi_level_at_valence_band_top_eV": {"+1": -0.18, "0": 1.42, "-1": 3.04}, "formation_energy_with_fermi_level_in_mid_gap_eV": 0.64, "growth_for_these_energies": {"favours_the_defect": "most", "chemical_potentials_from_elements_at_0_K_eV": {"Si": -1.07, "Ga": -1.22}, "in_equilibrium_with": ["the phases into which the crystal would decompose, in its place", "solid BiGa₂S₄ from the Materials Project", "solid BiIr₄S₈ (structure by analogy)", "solid Bi₂S₃ from the Materials Project", "solid SiS₂ from the Materials Project", "solid IrSiS (structure by analogy)"]}}, "ground_state": {"method": "r²SCAN", "program": "our DFT code", "energy_above_hull_meV_per_atom": 28, "magnetic_order": "none"}, "notes_on_the_results": {"notes": ["Aligned by the mean electrostatic potential, HSE06's valence-band top lies 0.45 eV below r²SCAN's, and its conduction-band bottom 0.24 eV above r²SCAN's, whose gap is 0.96 eV with the supercell's settings. These values leave out spin–orbit coupling, which narrows the ground state's gap by 0.07 eV. Unless it is said below, a deep level stays put while those edges move, so its depth changes by that edge's shift.", "The level (+1/0) is shallow: no deeper state of its electron was found by a search that began in PBEsol, and a hydrogen-like model with a calculated band mass of 0.97 free-electron masses binds it by roughly 0.046 eV.", "At a charge of +1, it has 4 S at 2.15 to 2.22 Å, where Ga had 4 S at 2.26 to 2.35 Å. At a charge of −1, it has 3 S at 2.24 to 2.30 Å, where Ga had 4 S at 2.26 to 2.35 Å (of which 1 S is now 3.44 Å away), and lies 1.2 Å off the site.", "These energies put the crystal 28 meV per atom above its competing phases of other formulas, which is within the functional's error, so it is taken as level with them, which narrows the chemical potentials' range or fixes them.", "With the Fermi level less than 0.18 eV above the valence-band top its energy is below zero, so it would form until it had pushed the Fermi level back.", "The level (0/−1) lies so near the conduction-band bottom that the charge −1 may not be stable. Only the nearest neighbours are listed, so longer bonds may be left out.", "The remaining notes are on the crystal's structure and ground state.", "Spin–orbit coupling narrows the gap in r²SCAN little, if at all. In our tests on such compounds of Pb, Bi or Po, that gap was typically 20 to 30% narrower than HSE06's, which may itself be too wide."], "on_the_method": {"known_error": "Twenty donors' levels were 0.15 eV from measured ones on average, but the seven deeper than 0.1 eV were 0.4 off and the worst 1.4; formation energies were 0.5 eV off for Schottky and Frenkel pairs, nearly all in halides, and a like calculation of neutral oxygen vacancies was 0.8 eV off."}}, "run_times": {"this_property": ["Our DFT code, r²SCAN single point (20 atoms, 24 k-points): 22 s on 4 vCPUs (AMD EPYC).", "Our DFT code, r²SCAN single point (20 atoms, 100 k-points): 16 s on 16 vCPUs (AMD EPYC).", "Our DFT code, HSE06 single point with band energies (20 atoms, 48 k-points, bands at 4 k-points): 3.1 min on 32 vCPUs (AMD EPYC).", "Our DFT code, r²SCAN single point with band energies (20 atoms, 70 k-points, bands at 4 k-points): 10 s on 16 vCPUs (AMD EPYC).", "Our DFT code, r²SCAN DFPT Γ-point phonons, permittivity and Born charges with their ground state (20 atoms, 70 k-points, further k-points of its own for the field's response): 3.5 min on 16 vCPUs (AMD EPYC).", "pydefect, finite-size charge corrections, 11 runs: 2 to 3 s each on 4 vCPUs, summing to 29 s.", "Its runs, timed or not, include those on the perfect crystal, and any on an element, but not those behind its hull of competing phases."]}}